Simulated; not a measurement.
{"formula": "HoCoO3", "space_group": "Pnma", "property": "relaxed structure and ground state", "method": {"name": "PBEsol", "program": "VASP 6.6.1", "in_general": "The crystal is relaxed with density functional theory in VASP, a plane-wave PAW code, using PBEsol, a GGA functional, with spin. DFT starts from a learned potential's guess (PET-MAD or PET-OMat) where that lies near the starting structure, and from the starting structure too where the guess goes far. A few collinear magnetic orders are tried wherever a moment survives, and the relaxation keeps the starting symmetry unless such an order lowers it. All this is at 0 K, for perfectly ordered crystals, without zero-point energy, spin–orbit coupling, a Hubbard U or long-range dispersion forces. VASP gives the energies, forces and stresses, and our own optimiser moves the atoms and the cell, with the stress corrected for the finite cutoff.", "caveats": ["Holding 4f in the core can leave false steps in formation energy against La and Lu, which keep it in the valence. We haven't measured them in PBEsol. A frozen 4f shell overstates the lanthanides' contraction. In our r²SCAN tests against measured cells, insulators' volumes were typically 2% too large with Pr or Nd and 1 to 2% too small with Dy to Tm, against 0.5% too large with Y, La or Lu.", "Our PAW files hold the 4f electrons of Ho in the core, as those of a trivalent ion, so its 4f moments and levels are left out unless a method treats that shell by name."]}, "notes": ["Ho is calculated as trivalent, with its 4f electrons held in the core, so their moment and levels are left out.", "Holding 4f in the core can leave false steps in formation energy against La and Lu, which keep it in the valence. We haven't measured them in PBEsol. A frozen 4f shell overstates the lanthanides' contraction. In our r²SCAN tests against measured cells, insulators' volumes were typically 2% too large with Pr or Nd and 1 to 2% too small with Dy to Tm, against 0.5% too large with Y, La or Lu."], "structure": {"cell": {"a": 5.434, "b": 7.275, "c": 5.041}, "sites": [["Ho", "4c", 0.0782, 0.25, 0.4764], ["Co", "4a", 0, 0, 0], ["O", "4c", 0.4722, 0.25, 0.6031], ["O", "8d", 0.1973, 0.5505, 0.6888]], "relaxed_in": "PBEsol", "starting_structure": "a measured one from the Crystallography Open Database", "before_relaxation": {"space_group": "Pnma", "cell": {"a": 5.416, "b": 7.375, "c": 5.144}, "sites": [["Ho", "4c", 0.068, 0.25, 0.482], ["Co", "4a", 0, 0, 0], ["O", "4c", 0.4747, 0.25, 0.5957], ["O", "8d", 0.1999, 0.5485, 0.6952]]}}, "values": {"volume_Å3_per_atom": 9.96, "density_g_per_cm3": 9.06, "formation_energy_eV_per_atom": -2.423, "band_gap_eV": 0.32, "least_direct_gap_eV": 0.32, "magnetic_order_without_4f_moments": "none"}, "measured": ["Measured at an unlisted temperature: a = 5.416 Å, b = 7.375 Å and c = 5.144 Å (Alonso et al., Journal of Materials Chemistry 16, 1555, 2006; COD 7221402). The relaxed volume is 3.0% smaller. In the measured cell, the relaxed fractional coordinates put every atom within 0.07 Å of its measured place."], "notes_on_the_results": {"notes": ["Relaxed HoCoO₃: space group Pnma, 20 atoms in the primitive cell, 9.96 Å³ per atom, 9.06 g/cm³", "Neighbours: Ho has 8 O at 2.20 to 2.52 Å [1 more O at 2.98 Å]. Co has 6 O (2 at 1.90, 2 at 1.93 and 2 at 1.94 Å) [CoO₆ octahedron]. O1 has 2 Co at 1.90 Å (147° apart) and 2 Ho at 2.20 and 2.23 Å. O2 has 2 Co at 1.93 and 1.94 Å (146° apart) and 3 Ho (1 at 2.25, 1 at 2.39 and 1 at 2.52 Å). The shortest Ho–Co distance is 2.93 Å, Ho–Ho 3.55 Å and Co–Co 3.64 Å.", "Formation energy: −2.423 eV per atom, from hcp Ho (space group P6_3/mmc), ferromagnetic hcp Co (space group P6_3/mmc) and O₂ molecules.", "Magnetism: no moments. No lower state came from starting with parallel or opposed spins. Ho's 4f moment is left out, since its 4f electrons are held in the core.", "Band gap (PBEsol): 0.32 eV, direct, at Γ."]}, "run_times": {"this_calculation": ["VASP, PBEsol single point, 11 runs: from 28 s (20 atoms, 54 k-points, light settings) to 43 min (40 atoms, 32 k-points, spin-polarised, light settings) on 32 vCPUs, summing to 99 min.", "The learned potential PET-OMat, finite-difference Hessian to precondition DFT's relaxation, 3 runs (20 atoms): 9 to 13 s each on 4 vCPUs (Intel Xeon), summing to 33 s.", "VASP, PBEsol relaxation, 3 runs (20 atoms): from 3.4 min (72 k-points, 4 steps) to 34 min (96 k-points, spin-polarised, 9 steps) on 32 vCPUs, summing to 59 min.", "VASP, PBEsol single point with band energies (20 atoms, 96 k-points, bands at 142 k-points): 5.4 min on 32 vCPUs (AMD EPYC).", "Together these used 87 vCPU-hours."]}}